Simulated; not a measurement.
{"formula": "CrPt6Cu", "space_group": "P4/mmm", "property": "magnetic moments under pressure", "method": {"name": "r²SCAN, from cells of slightly less and more volume with the shape and atoms relaxed, at 0 K", "program": "dft", "known_error": "In our tests of r²SCAN on three strongly magnetic metals, the net moment's fall with pressure was within 12% of the measured one in two of them, but three times too small in YFe₂, and in 29 crystals whose d ln m/d ln V was 1 or more, another meta-GGA found no magnetic order in half, and typically differed by a factor of two in the rest."}, "notes": ["The values leave out spin–orbit coupling.", "The remaining notes are on the crystal's structure and ground state.", "r²SCAN can give a metal moments that are too large, or that the real one lacks, and can choose the wrong order."], "values": {"log_moment_slope_with_log_volume": 1.1, "hydrostatic_bulk_modulus_GPa": 239}, "structure": {"cell": {"a": 3.886, "c": 7.73}, "sites": [["Cr", "1a", 0, 0, 0], ["Pt", "1c", 0.5, 0.5, 0], ["Pt", "1d", 0.5, 0.5, 0.5], ["Pt", "4i", 0, 0.5, 0.2496], ["Cu", "1b", 0, 0, 0.5]], "relaxed_in": "r²SCAN", "starting_structure": "a calculated one from the Alexandria database"}, "ground_state": {"method": "r²SCAN", "program": "dft", "energy_above_hull_meV_per_atom": 0, "magnetic_order": "antiferromagnetic"}, "notes_on_the_results": {"notes": ["With 2% less and more volume (steps of 0.02 in ln V), and the shape and atoms relaxed, in the same magnetic order, the pressure changes by +5.04 and −4.53 GPa, which is a bulk modulus of 239 GPa. Each 1% of volume changes a by 0.33% and c by 0.34%.", "The integral of the spin density's size, which is 0.47 μB per atom, changes by −2.25% when squeezed and by +2.16% when stretched, so d ln m/d ln V is 1.10."]}, "run_times": {"this_property": ["r²SCAN relaxation in a fixed cell, 5 runs (16 atoms, 392 k-points, spin-polarised): from 47 s (1 step) to 84 s (3 steps) on 16 vCPUs (Intel Xeon), summing to 5.4 min."]}}